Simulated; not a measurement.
{"title": "First ligand exchange, on hydroxylated rutile SnO₂(110), with 4.7 terminal OH and 4.7 bridging OH per nm²: InCp binds at O–H and loses Cp as CpH", "sort": "first ligand exchange", "process": "Steps of this sort occur in a precursor's half-cycle of atomic layer deposition. These molecules and this surface are one of many combinations that were calculated for comparison, and need not be a working process.", "equation": "O–H* + InCp → O–In* + CpH", "notation": "A star marks what is bound to the surface. Cp is cyclopentadienyl.", "surface": "hydroxylated rutile SnO₂(110), with 4.7 terminal OH and 4.7 bridging OH per nm²", "molecules": ["InCp, (cyclopentadienyl)indium", "CpH, cyclopentadiene"], "series": [{"series": "on several surfaces: InCp binds at X–H and loses Cp as CpH", "what_changes": "the surface", "here": "hydroxylated rutile SnO₂(110), with 4.7 terminal OH and 4.7 bridging OH per nm²"}], "method": {"slab": "The slab was cut from the bulk crystal, with 4 trilayers, of which the lowest 2 are held. Water was split on it, at places that were sought with the learned potential PET-MAD and ranked in r²SCAN+rVV10. Its back has the same ending, which is held too. The cell has r²SCAN+rVV10's own lattice constants. Binding on this face changes with the number of layers. On the bare slab, split water is bound about 0.1 eV (6%) more weakly than with five or six. For this record DFT relaxed all but the 90 held atoms of the slab's 180 (Sn₄₈H₂₄O₁₀₈), in a periodic cell of 11.71 by 11.71 Å at 70° (1.29 nm²) that is 32.5 Å high.", "dft": "Plane-wave PAW DFT in our DFT code, with a cutoff of 540 eV (around which the plane waves fade out), the Γ point alone, Gaussian smearing of 0.01 eV and a dipole correction. Each gas is one molecule in a box, at the same cutoff. Structures were converged on r²SCAN+rVV10's own forces, to 0.03 eV/Å unless a doubt says otherwise, by our optimiser, in which a learned potential only chooses the next point. Each energy is then a single point with a search for lower electronic states, magnetic ones included. The values in HSE06-D3(BJ), rev-vdW-DF2 and RPBE are such single points on r²SCAN+rVV10's structures, and not those methods' own minima or saddles. RPBE has no dispersion term, so can put a state that dispersion binds, as it does a large adsorbed molecule, far too high.", "search": "Paths were searched with the potential PET-MAD (PET-MAD-S 1.6, learned from r²SCAN without spin), with D3(BJ) added. From 28 choices of reacting atoms it relaxed 221 poses with the bonds half made, tried to climb from 32 of them to saddles, and drove the bonds from 20 other starts, and found 36 paths, repeats included. The choices were of these sorts: at an OH bonded to one Sn, with that group's own hydrogen; at an OH bonded to two Sn, with that group's own hydrogen; at an OH bonded to two Sn, with the proton of a neighbour, an OH bonded to one Sn; at an OH bonded to one Sn, with the proton of a neighbour, an OH bonded to one Sn; at an OH bonded to one Sn, with the proton of a neighbour, an OH bonded to two Sn; at an OH bonded to two Sn, with the proton of a neighbour, an OH bonded to two Sn; at an OH bonded to two Sn, with that group's own hydrogen, from a start that also touches an OH bonded to one Sn; at an OH bonded to one Sn, with that group's own hydrogen, from a start that also touches an OH bonded to two Sn; and 3 more. A second learned potential made 192 further searches for saddles and relaxed 200 poses of the adsorbed gas. The path that is given began as the second potential's proposal. 10 of the lowest paths were then tried in DFT. The record gives one that runs downhill from the gas if there is one, and otherwise the lowest, preferring those without side reactions. Each saddle has a negative curvature in DFT, and was followed down on both sides. A lower path, or another reaction altogether, may exist. Any barrier between the gas and the path's start wasn't searched for in DFT.", "zero_point_terms": "They are harmonic, from the vibrations of 18 atoms at and around the reacting bonds, with all the others held. Each is for r²SCAN+rVV10's own states, and needn't suit a method whose value is between others.", "warnings": "The optimiser's points go through the program's interface for dynamics, which can warn of a trajectory's energy whenever the search jumps to an unrelated structure. A real change of electronic state at a given structure shows against its single point, and is then listed as a doubt."}, "known_errors": ["This sort of step missed our check against measurements. Against 4 measured apparent activation energies, of silanes with silica's OH and of water with Al–CH₃, with zero-point terms added, r²SCAN+rVV10 was off by 0.27 eV on average (31% of their mean size), and too low in 2. On the same structures the error was 0.26 eV (30%) in HSE06-D3(BJ), 0.28 eV (33%) in rev-vdW-DF2, 0.48 eV (56%) in RPBE. Of 5 differences over 0.3 eV between those cases, r²SCAN+rVV10 had the right sign in 3, and was off by 0.45 eV (55%) on average. One reference was measured in supercritical CO₂, and one is our slope through two measured rates. No barrier of a metal precursor, or on a nitride, was checked. As a rough test of energies, one molecule's ligand exchanges in r²SCAN+rVV10 released this share of a whole cycle's measured heat, which includes the film's condensation: 72% for Al₂O₃.", "In 97 random steps of this kind, searched with one potential, a second search with twice the tries found a path more than 0.1 eV lower, or one with no barrier, in 16, where barriers averaged 0.9 eV. Three slower ones hadn't ended, and neither search can find a mechanism that wasn't among its routes.", "On our structures, mostly of non-metals, VASP's single points repeated 133 of r²SCAN+rVV10's barriers to 0.008 eV on average (1% of their mean size), and 159 reaction energies to 0.012 eV (1%). A finer k-mesh moved such values by under 0.01 eV on average (under 1%), and by 0.17 eV at most.", "Energies are electronic ones, extrapolated to no smearing, with no zero-point, thermal or entropy terms and no spin–orbit coupling. They hold for this slab and coverage, and the slab's size wasn't varied for this case."], "doubts": ["Some of these results are doubtful; see the notes after them."], "reacting_bonds": {"site_and_mechanism": "at an OH bonded to one Sn, with the proton of a neighbour, an OH bonded to two Sn", "bonds_to_form": ["H167–C182", "In181–O174"], "bonds_to_break": ["O161–H167"], "pairs_that_the_search_drew_together": ["H175–O161"], "bonds_free_to_break_or_stay": ["In181–C182", "In181–C183", "In181–C184", "In181–C185", "In181–C186", "O174–H175"]}, "outcome": "One saddle was found on the path.", "values": [{"quantity": "barrier", "definition": "The energy of the saddle less that of the adsorbed complex. The path itself starts 0.65 eV above the latter, and no barrier between those two was calculated.", "eV": null}, {"quantity": "saddle's energy from the gas", "definition": "The energy of the saddle less that of the reactants apart. It's negative where the saddle lies below the gas's level.", "eV": {"r²SCAN+rVV10": -0.34, "HSE06-D3(BJ)": -0.31, "rev-vdW-DF2": -0.32, "RPBE": 0.54}, "agreement": "The slab's 3 methods with dispersion agree on the sign, and span 0.03 eV, or 9% of r²SCAN+rVV10's value. RPBE, without dispersion, has the opposite sign to r²SCAN+rVV10.", "zero_point_term_to_add_eV": {"r²SCAN+rVV10": -0.16}}, {"quantity": "reverse barrier", "definition": "The energy of the saddle less that of the path's end.", "eV": {"r²SCAN+rVV10": 0.5, "HSE06-D3(BJ)": 0.64, "rev-vdW-DF2": 0.47, "RPBE": 0.68}, "agreement": "The slab's 3 methods with dispersion span 0.17 eV, or 34% of r²SCAN+rVV10's value.", "zero_point_term_to_add_eV": {"r²SCAN+rVV10": -0.16}}, {"quantity": "adsorption energy", "definition": "The energy of the adsorbed complex less that of the reactants apart. It's negative where the gas binds. The value includes a change in the gas, in which In181–C183 and In181–C184 parted. Only places near the reacting sites were searched.", "eV": null}, {"quantity": "reaction energy", "definition": "The energy of the products apart less that of the reactants apart. It's negative where the step releases energy. The surface after was relaxed from this path's end, and may not be in its lowest form.", "eV": {"r²SCAN+rVV10": -0.35, "HSE06-D3(BJ)": -0.39, "rev-vdW-DF2": -0.39, "RPBE": -0.22}, "agreement": "The slab's 3 methods with dispersion agree on the sign, and span 0.04 eV, or 11% of r²SCAN+rVV10's value. RPBE, without dispersion, has the same sign as r²SCAN+rVV10.", "zero_point_term_to_add_eV": {"r²SCAN+rVV10": -0.03}}, {"quantity": "reaction energy before anything leaves", "definition": "The energy of the path's end less that of the reactants apart.", "eV": {"r²SCAN+rVV10": -0.84, "HSE06-D3(BJ)": -0.94, "rev-vdW-DF2": -0.79, "RPBE": -0.15}, "agreement": "The slab's 3 methods with dispersion agree on the sign, and span 0.15 eV, or 18% of r²SCAN+rVV10's value. RPBE, without dispersion, has the same sign as r²SCAN+rVV10.", "zero_point_term_to_add_eV": {"r²SCAN+rVV10": 0.0}}, {"quantity": "desorption energy of what leaves", "definition": "The energy of the products apart less that of the path's end. It includes the surface's relaxation afterwards, and no barrier to it was searched for.", "eV": {"r²SCAN+rVV10": 0.48, "HSE06-D3(BJ)": 0.55, "rev-vdW-DF2": 0.4, "RPBE": -0.07}, "agreement": "The slab's 3 methods with dispersion agree on the sign, and span 0.15 eV, or 31% of r²SCAN+rVV10's value. RPBE, without dispersion, has the opposite sign to r²SCAN+rVV10.", "zero_point_term_to_add_eV": {"r²SCAN+rVV10": -0.03}}], "rate_constants": {"about": "log₁₀ of rates in s⁻¹ over one saddle at one site, by harmonic transition-state theory. Each takes its method's energies, and r²SCAN+rVV10's quantum vibrations of the atoms that the zero-point terms cover, with those under 50 cm⁻¹ raised to that. The spread is that of the methods with dispersion. It isn't the whole error, since tunnelling, other paths, anharmonic motion and the other atoms' entropy are left out. None is given where a barrier is too low for the theory, or from a molecule that the method binds by under 3kT. They haven't been checked against measurements, and aren't rates of growth or etching.", "tables": [{"of": "Backwards from the path's end over the saddle. The molecule can desorb instead, so this doesn't rank gases by how readily they react.", "rates": [{"celsius": 100, "log10_per_second": {"r²SCAN+rVV10": 7.8, "HSE06-D3(BJ)": 5.9, "rev-vdW-DF2": 8.1, "RPBE": null}, "spread_in_decades": 2.2}, {"celsius": 200, "log10_per_second": {"r²SCAN+rVV10": 8.8, "HSE06-D3(BJ)": 7.3, "rev-vdW-DF2": 9.1, "RPBE": null}, "spread_in_decades": 1.8}, {"celsius": 300, "log10_per_second": {"r²SCAN+rVV10": 9.5, "HSE06-D3(BJ)": 8.3, "rev-vdW-DF2": 9.7, "RPBE": null}, "spread_in_decades": 1.4}, {"celsius": 400, "log10_per_second": {"r²SCAN+rVV10": 10.0, "HSE06-D3(BJ)": 8.9, "rev-vdW-DF2": 10.2, "RPBE": null}, "spread_in_decades": 1.3}]}]}, "notes": ["A separate search over sites and conformers found no product of this equation alone that lies more than 0.05 eV below this path's.", "HSE06-D3(BJ)'s values are less sure, since the program warned of the saddle, the path's end, the adsorbed complex and the surface after the step (dispersion reference change, gap may close)."], "states": {"about": "All of these are r²SCAN+rVV10's, unless a key names another method. An atom's number is its place in the cell, and a bonded neighbour is any atom within about 1.3 times the sum of the covalent radii, which at a saddle can be a mere contact. Energies count from the surface before the step, with any arriving gas far away. An imaginary wavenumber is from DFT's curvature along a direction that the optimiser's model gave, so its size is a lower limit. Stiff vibrations are the harmonic ones above 1300 cm⁻¹, of the atoms around the reacting bonds alone. A slab's gap and edges are those of the whole thin slab at its k-points, surface states and underside included, so they aren't the material's own. Where a molecule has no bound empty level, its LUMO is a state of its box. The dipole is the whole cell's, and is positive where its positive end is on top.", "in_order": [{"state": "the surface before the step", "is": "a minimum", "lengths_Å": {"O161–H167": 1.0, "H175–O161": 3.18, "O174–H175": 0.97}, "stiff_vibrations_per_cm": [3002, 3735], "bonded_neighbours_Å": {"O161": "H167 1.00, Sn150 2.10, Sn147 2.11", "H167": "O161 1.00", "O174": "H175 0.97, Sn144 2.02", "H175": "O174 0.97"}, "bader_charges_e": {"O161": -1.27, "H167": 0.64, "O174": -1.24, "H175": 0.59}, "gap_eV": {"r²SCAN+rVV10": 2.29, "HSE06-D3(BJ)": 3.39}, "band_edges_from_the_vacuum_eV": {"r²SCAN+rVV10": {"highest_filled": -7.49, "lowest_empty": -5.2}, "HSE06-D3(BJ)": {"highest_filled": -8.39, "lowest_empty": -5.0}}, "dipole_e_Å": -0.01}, {"state": "the arriving gas", "is": "a molecule of InC₅H₅", "lengths_Å": {"In181–C182": 2.61, "In181–C183": 2.61, "In181–C184": 2.61, "In181–C185": 2.61, "In181–C186": 2.61}, "bonded_neighbours_Å": {"In181": "C182 2.61, C183 2.61, C186 2.61, C184 2.61, C185 2.61", "C182": "H187 1.08, C183 1.42, C186 1.42, In181 2.61", "C183": "H188 1.08, C182 1.42, C184 1.42, In181 2.61", "C184": "H189 1.08, C185 1.42, C183 1.42, In181 2.61", "C185": "H190 1.08, C184 1.42, C186 1.42, In181 2.61", "C186": "H191 1.08, C185 1.42, C182 1.42, In181 2.61"}, "bader_charges_e": {"In181": 0.52, "C182": -0.13, "C183": -0.13, "C184": -0.13, "C185": -0.13, "C186": -0.13}, "homo_lumo_gap_eV": {"r²SCAN+rVV10": 4.89, "HSE06-D3(BJ)": 5.29}}, {"state": "the adsorbed complex", "is": "a minimum off the path, the lowest that was found with the gas whole, which may lie at another site", "lengths_Å": {"In181–C182": 2.85, "In181–C183": 3.57, "In181–C184": 3.6, "In181–C185": 2.9, "In181–C186": 2.23, "In181–O171": 2.13, "In181–O169": 2.17}, "bonded_neighbours_Å": {"O169": "H176 0.97, Sn139 2.15, In181 2.17", "O171": "H180 0.98, Sn140 2.10, In181 2.13", "In181": "O171 2.13, O169 2.17, O134 2.30, O160 2.40, O157 2.52, C186 2.23", "C182": "H187 1.08, C183 1.37, C186 1.46", "C183": "H188 1.08, C182 1.37, C184 1.44", "C184": "H189 1.08, C185 1.37, C183 1.44", "C185": "H190 1.08, C184 1.37, C186 1.46", "C186": "H191 1.09, C182 1.46, C185 1.46, In181 2.23"}, "bader_charges_e": {"O169": -1.24, "O171": -1.26, "In181": 1.75, "C182": -0.08, "C183": -0.07, "C184": -0.06, "C185": -0.09, "C186": -0.29, "sum over the atoms from the gas": 1.36}, "gap_eV": {"r²SCAN+rVV10": 0.96, "HSE06-D3(BJ)": 1.06}, "dipole_e_Å": 1.02, "other_bonds_since_the_reactants": "O134–In181, O157–In181, O160–In181, O169–In181 and O171–In181 formed"}, {"state": "the path's start", "is": "a minimum", "energy_eV": -0.64, "lengths_Å": {"H167–C182": 2.27, "In181–O174": 2.18, "O161–H167": 0.97, "H175–O161": 2.99, "In181–C182": 3.6, "In181–C183": 3.71, "In181–C184": 3.11, "In181–C185": 2.47, "In181–C186": 2.89, "O174–H175": 0.97}, "other_bonds_since_the_reactants": "O172–In181 formed"}, {"state": "the saddle", "is": "a saddle", "energy_eV": -0.34, "lengths_Å": {"H167–C182": 1.39, "In181–O174": 2.26, "O161–H167": 1.22, "H175–O161": 2.57, "In181–C182": 4.27, "In181–C183": 4.09, "In181–C184": 3.24, "In181–C185": 2.84, "In181–C186": 3.59, "O174–H175": 0.97}, "angles_deg": {"O161–H167–C182": 174, "In181–C182–H167": 82, "C182–In181–O174": 57, "C183–In181–O174": 53, "C184–In181–O174": 68, "C185–In181–O174": 84, "C186–In181–O174": 74, "H175–O174–In181": 111}, "imaginary_wavenumber_per_cm": 1124, "bonded_neighbours_Å": {"O161": "H167 1.22, Sn147 2.04, Sn150 2.05", "H167": "O161 1.22, C182 1.39", "O174": "H175 0.97, Sn144 2.04, In181 2.26", "H175": "O174 0.97", "In181": "O174 2.26, O172 2.37", "C182": "H187 1.09, H167 1.39, C186 1.44, C183 1.46", "C183": "H188 1.08, C184 1.37, C182 1.46", "C184": "H189 1.08, C183 1.37, C185 1.44", "C185": "H190 1.08, C186 1.39, C184 1.44", "C186": "H191 1.08, C185 1.39, C182 1.44"}, "bader_charges_e": {"O161": -1.25, "H167": 0.46, "O174": -1.26, "H175": 0.59, "In181": 0.84, "C182": -0.2, "C183": -0.09, "C184": -0.08, "C185": -0.14, "C186": -0.06}, "gap_eV": {"r²SCAN+rVV10": 0.52, "HSE06-D3(BJ)": 0.75}, "dipole_e_Å": 0.12, "other_bonds_since_the_reactants": "O172–In181 formed"}, {"state": "the path's end", "is": "a minimum", "energy_eV": -0.84, "lengths_Å": {"H167–C182": 1.1, "In181–O174": 2.3, "O161–H167": 2.14, "H175–O161": 2.05, "In181–C182": 4.27, "In181–C183": 3.97, "In181–C184": 3.34, "In181–C185": 3.2, "In181–C186": 3.78, "O174–H175": 0.98}, "bonded_neighbours_Å": {"O161": "Sn147 2.00, Sn150 2.01", "H167": "C182 1.10", "O174": "H175 0.98, Sn144 2.05, In181 2.30", "H175": "O174 0.98", "In181": "O174 2.30, O172 2.37", "C182": "H187 1.10, H167 1.10, C186 1.49, C183 1.49", "C183": "H188 1.08, C184 1.35, C182 1.49", "C184": "H189 1.08, C183 1.35, C185 1.46", "C185": "H190 1.08, C186 1.35, C184 1.46", "C186": "H191 1.08, C185 1.35, C182 1.49"}, "bader_charges_e": {"O161": -1.26, "H167": 0.1, "O174": -1.27, "H175": 0.61, "In181": 0.83, "C182": -0.01, "C183": -0.05, "C184": -0.07, "C185": -0.08, "C186": -0.05}, "gap_eV": {"r²SCAN+rVV10": 1.0, "HSE06-D3(BJ)": 1.58}, "dipole_e_Å": 0.3, "other_bonds_since_the_reactants": "O172–In181 formed"}, {"state": "the surface after the step", "is": "a minimum", "lengths_Å": {"In181–O174": 2.32, "H175–O161": 2.05, "O174–H175": 0.98}, "stiff_vibrations_per_cm": [3486], "bonded_neighbours_Å": {"O161": "Sn147 2.00, Sn150 2.00", "O174": "H175 0.98, Sn144 2.05, In181 2.32", "H175": "O174 0.98", "In181": "O174 2.32, O172 2.37"}, "bader_charges_e": {"O161": -1.26, "O174": -1.27, "H175": 0.61, "In181": 0.83}, "gap_eV": {"r²SCAN+rVV10": 1.33, "HSE06-D3(BJ)": 1.81}, "band_edges_from_the_vacuum_eV": {"r²SCAN+rVV10": {"highest_filled": -6.23, "lowest_empty": -4.9}, "HSE06-D3(BJ)": {"highest_filled": -6.5, "lowest_empty": -4.69}}, "dipole_e_Å": 0.2, "other_bonds_since_the_reactants": "O172–In181 formed"}, {"state": "the leaving gas", "is": "a molecule of C₅H₆", "lengths_Å": {"H167–C182": 1.1}, "bonded_neighbours_Å": {"H167": "C182 1.10", "C182": "H187 1.10, H167 1.10, C183 1.50, C186 1.50", "C183": "H188 1.08, C184 1.35, C182 1.50", "C184": "H189 1.08, C183 1.35, C185 1.46", "C185": "H190 1.08, C186 1.35, C184 1.46", "C186": "H191 1.08, C185 1.35, C182 1.50"}, "bader_charges_e": {"H167": 0.03, "C182": 0.02, "C183": -0.05, "C184": -0.04, "C185": -0.04, "C186": -0.05}, "homo_lumo_gap_eV": {"r²SCAN+rVV10": 4.15, "HSE06-D3(BJ)": 5.0}}]}, "structures": {"about": "Positions in Å of the reacting groups and the atoms that hold them, with the vacuum along +z. The slab is periodic in its plane, so two bonded atoms may be printed a cell apart. The minima and saddles are r²SCAN+rVV10's.", "the path's start": "Sn144 5.92 8.28 18.50; Sn147 2.67 10.12 18.44; Sn150 5.31 11.96 18.45; O161 3.98 11.03 19.80; H167 4.25 10.55 20.61; O172 3.04 6.69 20.54; O174 5.81 8.26 20.56; H175 5.87 9.08 21.06; In181 4.94 6.67 21.77; C182 3.55 9.86 22.66; C183 4.93 10.22 22.82; C184 5.58 9.19 23.47; C185 4.62 8.15 23.72; C186 3.36 8.61 23.21; H187 2.78 10.49 22.23; H188 5.37 11.18 22.55; H189 6.62 9.17 23.79; H190 4.74 7.38 24.47; H191 2.42 8.09 23.30", "the saddle": "Sn144 5.91 8.31 18.51; Sn147 2.69 10.14 18.46; Sn150 5.28 11.95 18.47; O161 4.05 10.94 19.76; H167 4.03 10.83 20.97; O172 3.02 6.76 20.51; O174 5.81 8.37 20.54; H175 5.61 9.25 20.91; In181 4.98 6.72 21.84; C182 3.98 10.84 22.36; C183 5.35 10.67 22.83; C184 5.44 9.47 23.49; C185 4.13 8.86 23.50; C186 3.25 9.70 22.84; H187 3.51 11.83 22.32; H188 6.15 11.38 22.67; H189 6.33 9.05 23.94; H190 3.85 7.99 24.08; H191 2.18 9.55 22.73", "the path's end": "Sn144 5.90 8.32 18.49; Sn147 2.72 10.16 18.48; Sn150 5.26 11.93 18.50; O161 4.09 10.89 19.76; H167 3.36 10.56 21.74; O172 3.05 6.75 20.50; O174 5.69 8.55 20.52; H175 5.13 9.35 20.61; In181 5.10 6.66 21.69; C182 3.26 10.34 22.82; C183 4.58 10.16 23.48; C184 4.63 8.95 24.07; C185 3.36 8.26 23.84; C186 2.55 9.06 23.11; H187 2.71 11.20 23.22; H188 5.37 10.91 23.47; H189 5.45 8.54 24.64; H190 3.11 7.28 24.23; H191 1.54 8.84 22.79"}, "notes_on_the_results": {"doubts": ["The path's start lies 0.65 eV above the adsorbed complex. No path up to it was converged, so a higher saddle may lie there. Or a much easier way may start from that complex.", "A lower electronic state turned up at the path's start, and was relaxed there. The path itself was followed in a higher one.", "The path starts where In181–C182 and In181–C183 parted already. No path up to there was converged, so a higher saddle may come first."]}, "run_times": ["search for the step's paths with the learned potential PET-MAD and D3(BJ) (191 atoms): 5,586 s on 16 vCPUs (AMD EPYC).", "first guesses at the step's saddles with the learned potential PET-MAD and D3(BJ) (191 atoms): 854 s on 16 vCPUs (AMD EPYC).", "searches for saddles and their ends with a learned potential, and not DFT, 3 runs (191 atoms): 52 to 261 s each on one shared H100.", "turning groups about their bonds, with no energies: 3 s on 4 vCPUs (Intel Xeon).", "relaxations with a learned potential, and not DFT, 2 runs (180 to 191 atoms): 38 to 43 s each on one shared H100.", "checks of the proposed structures with the learned potential PET-MAD and D3(BJ), 2 runs (191 atoms): 96 to 597 s each on 8 vCPUs (AMD EPYC).", "r²SCAN+rVV10 relaxation in our DFT code, with the learned potential PET-MAD choosing the steps, 12 runs (180 to 191 atoms): 51 to 972 s each on 16 vCPUs (AMD EPYC, Intel Xeon).", "r²SCAN+rVV10 single point in our DFT code, with a search for lower electronic states, 15 runs (180 to 191 atoms): 71 to 482 s each on 16 vCPUs (AMD EPYC, AMD EPYC 9755, Intel Xeon).", "r²SCAN+rVV10 relaxation of a molecule in our DFT code, with the learned potential PET-MAD choosing the steps, 3 runs (11 atoms): 20 to 72 s each on 8 vCPUs (AMD EPYC, Intel Xeon).", "r²SCAN+rVV10 single point of a molecule in our DFT code, with a search for lower electronic states, 3 runs (11 atoms): 36 to 45 s each on 8 vCPUs (AMD EPYC).", "r²SCAN+rVV10 search for saddles and their ends in our DFT code, with the learned potential PET-MAD choosing the steps, 3 runs (191 atoms): 2,929 to 10,369 s each on 16 vCPUs (AMD EPYC, Intel Xeon).", "search for the lowest product with the learned potential PET-MAD and D3(BJ) (191 atoms): 538 s on 16 vCPUs (AMD EPYC).", "rev-vdW-DF2 single point of a molecule in our DFT code, with a search for lower electronic states, 2 runs (11 atoms): 21 to 62 s each on 8 vCPUs (AMD EPYC, Intel Xeon).", "RPBE single point of a molecule in our DFT code, with a search for lower electronic states, 2 runs (11 atoms): 12 to 16 s each on 8 vCPUs (AMD EPYC, Intel Xeon).", "HSE06-D3(BJ) single point of a molecule in our DFT code, with a search for lower electronic states, 2 runs (11 atoms): 31 to 78 s each on 8 vCPUs (AMD EPYC, Intel Xeon).", "rev-vdW-DF2 single point in our DFT code, with a search for lower electronic states (180 atoms): 87 s on 16 vCPUs (AMD EPYC).", "RPBE single point in our DFT code, with a search for lower electronic states (180 atoms): 76 s on 16 vCPUs (AMD EPYC).", "HSE06-D3(BJ) single point in our DFT code, with a search for lower electronic states (180 atoms): 20 s on one H200.", "rev-vdW-DF2 single points on 4 structures in our DFT code, with a search for lower electronic states (191 atoms): 650 s on 16 vCPUs (Intel Xeon).", "RPBE single points on 4 structures in our DFT code, with a search for lower electronic states (191 atoms): 503 s on 16 vCPUs (Intel Xeon).", "HSE06-D3(BJ) single points on 4 structures in our DFT code, with a search for lower electronic states (191 atoms): 102 s on one H100.", "r²SCAN+rVV10 force constants by finite differences in our DFT code, 5 runs (180 to 191 atoms): 633 to 1,524 s each on 16 vCPUs (AMD EPYC, Intel Xeon 6975P-C).", "r²SCAN+rVV10 force constants by finite differences in our DFT code, 2 runs (11 atoms): 247 to 760 s each on 8 vCPUs (AMD EPYC, Intel Xeon)."]}